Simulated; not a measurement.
{"formula": "AgInS2", "space_group": "I-42d", "property": "relaxed structure and ground state", "method": {"name": "PBE0", "program": "dft", "in_general": "The crystal is relaxed with density functional theory in a plane-wave PAW code, using PBE0, a hybrid functional with a quarter of exact exchange, with spin. DFT starts from a learned potential's guess (PET-MAD or PET-OMat) where that lies near the starting structure, and from the starting structure too where the guess goes far. A few collinear magnetic orders are tried wherever a moment survives, and the relaxation keeps the starting symmetry unless such an order lowers it. All this is at 0 K, for perfectly ordered crystals, without zero-point energy, spin–orbit coupling, a Hubbard U or long-range dispersion forces. Here r²SCAN relaxes each crystal first and searches its magnetic orders. PBE0 then relaxes it again on a coarser k-mesh, and its energy is corrected to the usual mesh by the change that r²SCAN shows between the two. In HSE06, where we tested it, that leaves an error of about 2 meV per atom in an insulator, and up to 20 in a metal. Where both functionals give a crystal no moments and a gap of over 0.15 eV, and r²SCAN shows that the coarser mesh displaces its structure, that is corrected in the same way."}, "values": {"volume_Å3_per_atom": 24.76, "density_g_per_cm3": 4.81, "formation_energy_eV_per_atom": -0.577, "band_gap_eV": 2.17, "least_direct_gap_eV": 2.17, "magnetic_order": "none"}, "structure": {"cell": {"a": 5.911, "c": 11.34}, "sites": [["Ag", "4a", 0, 0, 0], ["In", "4b", 0, 0, 0.5], ["S", "8d", 0.2654, 0.25, 0.125]], "relaxed_in": "PBE0", "starting_structure": "a measured one from the Crystallography Open Database", "before_relaxation": {"space_group": "I-42d", "cell": {"a": 5.876, "c": 11.198}, "sites": [["Ag", "4a", 0, 0, 0], ["In", "4b", 0, 0, 0.5], ["S", "8d", 0.2639, 0.25, 0.125]]}}, "measured": ["Measured at an unlisted temperature: a = 5.876 Å and c = 11.198 Å (Vaipolin et al., Crystal Research and Technology, 1988; COD 1509402). The relaxed volume is 2.5% larger. In the measured cell, the relaxed fractional coordinates put every atom within 0.01 Å of its measured place."], "notes_on_the_results": {"notes": ["Relaxed AgInS₂: space group I-42d, 8 atoms in the primitive cell, 24.76 Å³ per atom, 4.81 g/cm³", "Neighbours: Ag has 4 S at 2.58 Å [AgS₄ tetrahedron]. In has 4 S at 2.47 Å [InS₄ tetrahedron]. S has 2 In at 2.47 Å and 2 Ag at 2.58 Å.", "Formation energy: −0.577 eV per atom, from fcc Ag (space group Fm-3m), tetragonal In (space group I4/mmm) and orthorhombic S₈ (space group Fddd).", "Magnetism: no moments. No lower state with moments came from a search in r²SCAN, or from a start with high spins in PBE0.", "r²SCAN had relaxed the crystal to 24.62 Å³ per atom.", "Band gap (PBE0): 2.17 eV, direct, at Γ. On this structure r²SCAN's gap is 0.87 eV, and direct."]}, "run_times": {"this_calculation": ["r²SCAN single point, 5 runs (8 atoms): from 5 s (200 k-points) to 18 s (256 k-points) on 4 vCPUs, summing to 55 s.", "r²SCAN relaxation (8 atoms, 5×5×5 k-mesh, 5 steps): 7 s on 4 vCPUs (AMD EPYC).", "PBE0 single point, 3 runs (8 atoms, 75 k-points): from 12 s to 87 s (spin-polarised) on 16 vCPUs, summing to 2.5 min.", "PBE0 single point, 2 runs (8 atoms, 75 k-points): 30 s and 2.8 min (spin-polarised) on 16 vCPUs.", "PBEsol+U single point (8 atoms, 16 k-points, spin-polarised): 11 s on 4 vCPUs (Intel Xeon).", "PBE0 relaxation (8 atoms, 75 k-points, 5 steps): 87 s on 16 vCPUs (Intel Xeon).", "r²SCAN single point with band energies, 2 runs (8 atoms, 147 k-points): 15 s (bands at 3 k-points) and 36 s (bands at 70 k-points) on 4 vCPUs (Intel Xeon).", "Together these used 2.1 vCPU-hours."]}}